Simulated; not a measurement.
{"formula": "Sn2Mo15S19", "space_group": "P6_3/m", "property": "band gap", "method": {"name": "HSE06, without phonons or spin–orbit coupling", "program": "dft", "known_error": "In our tests HSE06 left no gap in two magnets that are measured to have one of about 1 eV or more."}, "notes": ["The calculation keeps the crystal's symmetry, so it could miss a gap that needs orbitals or charges to order, or atoms to pair.", "Spin–orbit coupling, which is left out, can open a gap in a partly filled 4d or 5d shell.", "An atomic sphere holds only a third to three quarters of a 4d or 5d ion's spin."], "caution": "Some of these results are doubtful; see the notes after them.", "structure": {"cell": {"a": 9.333, "c": 18.998}, "sites": [["Sn", "4f", "1/3", "2/3", 0.1002], ["Mo", "6h", 0.5066, 0.1595, 0.25], ["Mo", "12i", 0.0177, 0.8462, 0.5596], ["Mo", "12i", 0.1776, 0.4957, 0.6335], ["S", "4e", 0, 0, 0.1576], ["S", "4f", "1/3", "2/3", 0.5359], ["S", "6h", 0.3499, 0.3072, 0.25], ["S", "12i", 0.0089, 0.629, 0.6419], ["S", "12i", 0.039, 0.7165, 0.0508]], "relaxed_in": "r²SCAN", "starting_structure": "a calculated one from the Materials Project"}, "values": {"band_gap_eV": 0.0, "sizes_of_the_largest_moments_within_atomic_spheres_μB": {"Mo": 0.24}}, "ground_state": {"method": "r²SCAN", "program": "dft", "energy_above_hull_meV_per_atom": 46, "band_gap_eV": 0.0, "band_gap_with_spin_orbit_eV": 0.0, "magnetic_order": "ferromagnetic", "kind_of_order_is_decided_in_this_method": false}, "notes_on_the_results": {"notes": ["It isn't counted as a half-metal in HSE06: the majority spin has a gap of 0.97 eV, but the Fermi level lies at or beyond its lower edge.", "HSE06's run for the gap ends with other moments than the ground state's: the net moment per formula unit goes from 1.62 to 3.50 μB.", "The remaining notes are on the crystal's structure and ground state.", "The magnetic order is undecided, since the lowest states are too close to rank with confidence. DFT often gives a metal weak moments that the real one lacks, so this one's may not be real.", "The ground state's Fermi level lies about 0.3 eV below a gap of about 0.5 eV, with 8 holes between them for every 72 atoms."]}, "run_times": {"this_property": ["HSE06 single point with band energies, 2 runs (72 atoms, 4 k-points, bands at 3 k-points, spin-polarised): 2.3 to 3.0 min each on 32 vCPUs (AMD EPYC).", "PBEsol+U single point, 2 runs (72 atoms, 4 k-points, spin-polarised): 50 to 81 s each on 4 vCPUs (AMD EPYC).", "PBEsol+U search for the lowest filling of the orbitals (72 atoms, 4 k-points, spin-polarised, light settings): 40 min on 16 vCPUs (AMD EPYC).", "PBEsol+U single point, 2 runs (72 atoms, 4 k-points, spin-polarised): 80 s to 25 min each on 16 vCPUs (AMD EPYC).", "Together these used 21 vCPU-hours."]}}